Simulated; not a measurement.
{"formula": "Sc9HfAl2", "space_group": "P4/mmm", "property": "orbital make-up of the electronic states", "method": {"name": "r²SCAN, with Löwdin's projections of the states", "program": "our DFT code", "known_error": "In our tests on 61 crystals, our DFT code and VASP agreed within 0.05 eV on a centre and 1 point on a share nine times in ten, but another choice of orbitals often changes a share by 10 to 60% of itself, and typically moves a centre by 0.1 eV, or by 0.3 for an early metal's d and 0.7 for a metal's p."}, "notes": ["Our DFT code projects the states on free atoms' orbitals, made orthogonal by Löwdin's method, and our own script averages over energy, so counts and shares are approximate.", "A shell's centre is the mean energy of the middle 80% of its filled states, over all its element's atoms, and its marks are the means around their 10% and 90% points. Its count includes its share of the bonds, so a formally empty shell has one too.", "Energies are from the Fermi level, and states are counted down to −17 eV. A shell may have gaps between its marks, so its centre is a mean and needn't be a level. Weight in a distant band can pull a mark far out, and the centre too.", "Densities of states are of both spins, and are converged to about 5%, except beside narrow peaks and in dips. Those at the Fermi level are averaged over about 0.1 eV, so beside a steep edge they take in its tail.", "The rest of the states lies in shells that aren't named, such as most elements' outer s, or in no orbital, as between the atoms. Most metals' empty p shells aren't projected on, so their neighbours' counts and shares take in part of that weight.", "The d shell of Sc is wide enough to take in part of the neighbours' states, so its weight in the filled states and at the Fermi level can be too high.", "These states are calculated without spin–orbit coupling, which would split Hf 5d.", "The remaining notes are on the crystal's structure and ground state.", "r²SCAN can give a metal moments that are too large, or that the real one lacks, and can choose the wrong order."], "structure": {"cell": {"a": 4.472, "c": 13.549}, "sites": [["Sc", "1a", 0, 0, 0], ["Sc", "2e", 0, 0.5, 0.5], ["Sc", "2g", 0, 0, 0.3395], ["Sc", "4i", 0, 0.5, 0.1708], ["Hf", "1c", 0.5, 0.5, 0], ["Al", "2h", 0.5, 0.5, 0.3367]], "relaxed_in": "r²SCAN", "starting_structure": "a calculated one from the Alexandria database"}, "values": {"filled_shells": {"Sc 3d": {"electrons_per_atom": 1.9, "centre_eV": -0.99, "lower_mark_eV": -2.7, "upper_mark_eV": -0.2}, "Hf 5d": {"electrons_per_atom": 3.2, "centre_eV": -0.9, "lower_mark_eV": -2.1, "upper_mark_eV": -0.2}, "Al 3p": {"electrons_per_atom": 2.8, "centre_eV": -1.8, "lower_mark_eV": -3.5, "upper_mark_eV": -0.7}}, "states_at_the_fermi_level_per_eV_per_atom": 0.92, "mean_states_per_eV_per_atom_in_ranges_from_the_fermi_level": {"−1.5 to 0 eV": 1.09, "−0.3 to 0 eV": 1.31, "0 to 0.3 eV": 0.84, "0 to 1.5 eV": 1.24}, "shares_at_the_fermi_level_percent": {"Sc 3d": 73, "Hf 5d": 11, "Al 3p": 4, "the rest": 12}, "states_at_the_fermi_level_per_eV_per_atom_of_its_element": {"Sc 3d": 0.9, "Hf 5d": 1.25, "Al 3p": 0.2}}, "ground_state": {"method": "r²SCAN", "program": "our DFT code", "energy_above_hull_meV_per_atom": 68, "magnetic_order": "antiferromagnetic"}, "notes_on_the_results": {"notes": ["Within 1.5 eV of the Fermi level the density of states, per eV and atom and averaged over about 0.1 eV, is highest (1.65) at +1.40 eV. Within 1.5 eV of the Fermi level it is lowest (0.74) at −1.40 eV."]}, "run_times": {"this_property": ["Our DFT code, r²SCAN single point with density of states (24 atoms, 192 k-points, 675-point k-mesh for the density of states, spin-polarised): 1.8 min on 16 vCPUs (AMD EPYC)."]}}